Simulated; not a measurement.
{"formula": "BaZn2Si2O7", "space_group": "Cmcm", "property": "point defect", "of": {"defect": "Ba vacancy"}, "method": {"name": "r²SCAN supercell at one k-point, searched from several starting structures in PBEsol, corrected for its size, and set against HSE06's band edges", "program": "VASP 6.6.1, with our DFT code for the band edges and the permittivity, and pydefect 0.10.1 for the correction", "known_error": "This sort of defect wasn't checked systematically, but donors' levels deeper than 0.1 eV were 0.4 eV from measured ones on average, and anion vacancies' 0.6 eV, and localised holes were up to 0.8 eV too deep; formation energies were 0.5 eV off for Schottky and Frenkel pairs, nearly all in halides, and a like calculation of neutral oxygen vacancies was 0.8 eV off."}, "notes": ["Charges from +2 to −2 were calculated, in a supercell of 72 atoms whose images lie 10.1 Å apart. There, at one mean-value k-point, away from Γ, VASP relaxed 21 defect structures with PBEsol, and then, with r²SCAN, the best at each charge that the defect held. A relaxation stops, often at its first step in the second functional, once it is predicted to gain under 4 meV more in the first or 8 meV in the second, and that gain is counted. One that runs out of steps may have up to 50 meV left. The size correction (after Kumagai and Oba) uses a static permittivity of 8.1 to 10.4 by axis.", "At a charge of 0 or above, the vacancy's holes can bond the anions around it in many ways. So further starting structures brought those anions together, or moved one towards the empty site. The most promising new structures, if any, were also relaxed in r²SCAN, and count where it finds them clearly lower. A still lower one isn't ruled out.", "The remaining notes are on the crystal's structure and ground state.", "The gap in r²SCAN is typically 20 to 30% too narrow, by our tests."], "caution": "Some of these results are doubtful; see the notes after them.", "structure": {"cell": {"a": 12.96, "b": 7.838, "c": 6.625}, "sites": [["Ba", "4c", 0, 0.2335, 0.25], ["Zn", "8e", 0.2747, 0, 0], ["Si", "8g", 0.1187, 0.7962, 0.25], ["O", "4c", 0, 0.881, 0.25], ["O", "8g", 0.1929, 0.9663, 0.25], ["O", "16h", 0.1317, 0.3104, 0.5445]], "relaxed_in": "r²SCAN", "starting_structure": "a calculated one from the Materials Project"}, "values": {"host_band_gap_eV": 5.27, "stable_charges": [0, -1, -2], "further_charges_may_be_stable": true, "transition_levels": [{"charges": "0/-1", "above_valence_band_eV": null, "below_conduction_band_eV": null}, {"charges": "-1/-2", "above_valence_band_eV": 1.89, "below_conduction_band_eV": 3.38, "kind": "hole localised at the defect"}], "formation_energy_with_fermi_level_at_valence_band_top_eV": {"0": null, "-1": 5.53, "-2": 7.42}, "formation_energy_with_fermi_level_in_mid_gap_eV": 2.15, "growth_for_these_energies": {"favours_the_defect": "most", "chemical_potentials_from_elements_at_0_K_eV": {"Ba": -6.16}, "in_equilibrium_with": ["O₂ gas at 1000 K and 1 bar", "solid Zn₂SiO₄ from the Materials Project", "solid BaZnSi₃O₈ (structure by analogy)"]}, "opposite_growth": {"chemical_potentials_from_elements_at_0_K_eV": {"Ba": -3.81}, "in_equilibrium_with": ["elemental Zn", "solid Ba₂ZnSi₂O₇ from the Materials Project"], "adds_to_formation_energy_eV": 2.35}, "unpaired_electrons": {"-1": 1, "-2": 0}, "capture_of_a_carrier": {"charge_before": -1, "captures": "electron", "zero_phonon_line_eV": 3.38, "relaxation_energy_eV": 1.41, "mean_phonon_energy_meV": 68, "huang_rhys_factor": 20.7, "classical_barrier_to_nonradiative_capture_eV": 0.69, "emission_peak_if_radiative_eV": 1.97, "emission_width_at_300_K_eV": 0.78}}, "ground_state": {"method": "r²SCAN", "program": "our DFT code", "energy_above_hull_meV_per_atom": 0, "magnetic_order": "none"}, "notes_on_the_results": {"notes": ["Aligned by the mean electrostatic potential, HSE06's valence-band top lies 0.90 eV below r²SCAN's, and its conduction-band bottom 0.37 eV above r²SCAN's, whose gap is 4.00 eV with the supercell's settings. Unless it is said below, a deep level stays put while those edges move, so its depth changes by that edge's shift.", "The level (0/−1) isn't given: a further hole may well be held like the one before it, but this method can't show how deeply. At the level (−1/−2) the hole is localised on a single O (one with 1 Si and 1 Zn neighbours). Its energy is taken from the orbital that it empties, in the distorted cell with that orbital filled, since r²SCAN would spread it out, and moves with the valence-band top from r²SCAN to HSE06. It isn't known whether the defect can turn positive.", "At a charge of −2, its 5 nearest O (at first 2.66 to 2.76 Å away) move about 0.05 Å outwards. At a charge of −1 the defect has the localised hole. 68% of its orbital is on one O, with 23% on another O nearby. The first O's bond to Si, of 1.58 Å, lengthens by 0.06 Å, and its bond to Zn, of 1.88 Å, lengthens by 0.12 Å. The O moves 0.26 Å relative to those neighbours.", "At a charge of 0 it or the atoms near it can rearrange, but the best such structure that was found misses being stable by 0.27 eV where it comes nearest: one O atom nearby moves 1.0 Å, and then has 1 O at 1.52 Å and 1 Si at 1.69 Å, while 2 other O atoms move 0.8 to 1.0 Å.", "At a charge of −1 the defect can capture an electron from the conduction-band bottom, which frees 3.38 eV. The atoms then move, by 3.6 amu^½ Å in mass-weighted distance, and give 1.41 eV to phonons, so the emission peaks at 1.97 eV. Of that relaxation, 0.43 eV is the correction for the cell's size, mostly for the ions' polarisation beyond it. The motion and its forces are only those within the cell. By the forces that set off that motion, the phonons' mean energy is 68 meV, and so the Huang–Rhys factor is 21. That makes the band 0.73 eV wide at half its height in the cold, and 0.78 eV at 300 K. The two states' parabolas cross 0.69 eV up, which is the classical barrier to capture without light. Any error in HSE06's gap passes into these energies. Stiff modes rule the phonons' mean energy, so the Huang–Rhys factor is a lower bound. In our tests in GaN, this method's emission peaks were 0.15 to 0.9 eV too low.", "These further numbers aren't settled. A state at a charge of +1 isn't counted, since this method can't put a further, loosely held hole on the same footing as the trapped first one. If it is counted, then by r²SCAN's own states, at +2, +1, 0, −1 and −2, without the trapped one, (+1/0) lies 0.08 eV above the valence-band top, (0/−2) lies 0.94 eV above the valence-band top and the metastable (0/−1) lies 1.32 eV above the valence-band top. A carrier in a wide orbital is counted from its band edge there, and moves with it from r²SCAN to HSE06. The energy of so spread a hole depends on the cell. At its one k-point, the perfect crystal's highest filled level lies 0.15 eV below the valence-band top.", "By this method a hole also traps itself in the perfect crystal, by 0.54 eV, so no more than the rest of its depth binds it to the defect.", "These numbers aren't settled, and are only for information. With the Fermi level at the valence-band top, the formation energy came out at 5.28 eV or less at a charge of 0. A bound isn't a run's energy, but that of the next charge with a weakly bound carrier added.", "O₂ is taken as no richer than at 1000 K and 1 bar, and all else is at 0 K. With the Fermi level less than 1.56 eV below the conduction-band bottom its energy is below zero, so it would form until it had pushed the Fermi level back.", "Only the nearest neighbours are listed, so longer bonds may be left out. HSE06 often makes so wide a gap too narrow, by a few tenths of an eV or, in the widest, by over 2 eV, so levels may lie further from one edge or both than is given, and one just inside the true gap may be missed. The edges' error also passes into the formation energies of charged states, and of those with a shallow or localised carrier.", "The remaining notes are on the crystal's structure and ground state.", "The crystal's relaxation began in space group Cmc2_1 with 24 atoms in the primitive cell, and ended within 0.03 Å of the higher symmetry of space group Cmcm."]}, "run_times": {"this_property": ["Our DFT code, r²SCAN single point (24 atoms, 36 k-points): 12 s on 4 vCPUs (AMD EPYC).", "Our DFT code, HSE06 single point with band energies (24 atoms, 3×3×3 k-mesh, bands at 1 k-point): 62 s on 16 vCPUs (AMD EPYC).", "Our DFT code, r²SCAN single point with band energies (24 atoms, 64 k-points, bands at 4 k-points): 19 s on 4 vCPUs (AMD EPYC).", "Our DFT code, r²SCAN DFPT Γ-point phonons, permittivity and Born charges with their ground state (24 atoms, 36 k-points, further k-points of its own for the field's response): 44 s on 16 vCPUs (AMD EPYC).", "pydefect, finite-size charge corrections, 31 runs: 2 to 5 s each on 4 vCPUs (AMD EPYC), summing to 88 s.", "Its runs, timed or not, include those on the perfect crystal, and any on an element, but not those behind its hull of competing phases."]}}